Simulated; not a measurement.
{"formula": "Cu2(PO4)F", "space_group": "C2/c", "property": "surface energy and band edges", "of": {"face": "(2 0 -1)", "terminations": ["O, with F at 0.84 Å beneath it as cut", "O, with F at 0.84 Å beneath it as cut"]}, "method": {"name": "r²SCAN on a slab, with HSE06 for the band edges that are marked so", "program": "dft", "known_error": "Magnets with a gap are untested, and on ten faces of other crystals ionisation energies were on average 0.8 eV too low in r²SCAN and 0.4 eV off in HSE06, and up to 1.7 and 1.1 too low."}, "notes": ["The slab was started in the crystal's magnetic order, and no other was tried at the face.", "The band edges are the crystal's own, and leave out the face's states in the gap, which either side may hold.", "The moments are sizes, for each element's outermost atoms, however deep those lie. Each is within a sphere whose radius is about 0.4 of its atom's shortest bond, so a change in that bond at the face changes the value by that alone.", "The cut isn't flat, but goes round some atoms.", "The cut breaks 10.9 Cu–O (1.97 to 2.04 Å) and 3.6 Cu–F (1.94 to 1.95 Å) bonds per nm², for the two new faces together.", "The slab's two sides end in the same planes, but their atoms may lie differently, so its energy and stress are their means, and any pair of numbers has one for each.", "The slab's atoms weren't shaken in DFT, so any distortion that orders the orbitals at the face may have been missed. In our tests with a U on six faces whose ions have a choice of orbitals, shaking lowered two surface energies, by 12 and 23%.", "The slab is bare and stoichiometric. A learned potential (PET-OMat) chose its cut and starting positions, from which r²SCAN relaxed it, with its middle held. A reconstruction may have been missed.", "The remaining notes are on the crystal's structure and ground state.", "r²SCAN can choose the wrong magnetic order, or give one to a crystal that really has none."], "caution": "The crystal's structure or ground state is in some doubt; see the notes after the results.", "values": {"mean_surface_energy_J_per_m2": 0.63, "ionisation_energy_eV": [8.08, 8.07], "electron_affinity_eV": [6.92, 6.91], "ionisation_energy_hse06_eV": [9.72, 9.7], "electron_affinity_hse06_eV": [5.76, 5.74], "filled_surface_states_above_valence_top_eV": 0.26, "empty_surface_states_below_conduction_bottom_eV": 0.19, "mean_tensile_surface_stress_averaged_over_directions_N_per_m": 1.2, "outer_atoms_move_out_from_slab_middle_A": [{"O": -0.03}, {"O": -0.03}], "moment_within_spheres_of_topmost_atoms_μB": [{"Cu": 0.7}, {"Cu": 0.71}], "their_moment_within_spheres_in_the_crystal_μB": [{"Cu": 0.71}, {"Cu": 0.72}]}, "structure": {"cell": {"a": 12.71, "b": 6.179, "c": 10.051, "beta": 119.2}, "sites": [["Cu", "8f", 0.0618, 0.2422, 0.0026], ["Cu", "8f", 0.1524, 0.3832, 0.3489], ["P", "8f", 0.1717, 0.1082, 0.8013], ["O", "8f", 0.0769, 0.0738, 0.6349], ["O", "8f", 0.137, 0.3046, 0.8679], ["O", "8f", 0.1824, 0.0853, 0.402], ["O", "8f", 0.2041, 0.3466, 0.1889], ["F", "8f", 0.0256, 0.3794, 0.4042]], "relaxed_in": "r²SCAN", "starting_structure": "a measured one from the Crystallography Open Database", "slab": {"atoms": 192, "thickness_A": 18.8, "surface_cell": {"a": 9.41, "b": 12.36, "gamma": 109.2}}}, "ground_state": {"method": "r²SCAN", "program": "dft", "energy_above_hull_meV_per_atom": 0, "magnetic_order": "antiferromagnetic"}, "notes_on_the_results": {"notes": ["Relaxing forms new Cu–F bonds of 1.87 Å in place of severed ones.", "The remaining notes are on the crystal's structure and ground state.", "Without a U, the gap in r²SCAN of a compound with moments on an open d shell can be several times too narrow."]}, "run_times": {"this_property": ["The learned potential PET-OMat, first guess at the structure, which DFT may not use (64 atoms): 16 s on 4 vCPUs (AMD EPYC).", "The learned potential PET-OMat, screening and relaxations of candidate slabs, 6 runs: from 7 s (at most 96 atoms) to 20 min (at most 200 atoms, 9 faces) on 16 vCPUs, summing to 33 min.", "r²SCAN relaxation in a fixed cell, 8 runs (spin-polarised, cell with vacuum): from 2.3 min (128 atoms, 6 k-points, 7 steps) to 10 min (192 atoms, 6 k-points, 7 steps) on 16 vCPUs (AMD EPYC), summing to 42 min.", "r²SCAN relaxation in a fixed cell, 2 runs (320 atoms, 4 k-points, spin-polarised, cell with vacuum): 6.2 min (6 steps) and 8.1 min (7 steps) on 32 vCPUs (AMD EPYC).", "r²SCAN single point, 19 runs (spin-polarised): from 40 s (64 atoms, 24 k-points) to 13 min (320 atoms, 9 k-points, cell with vacuum) on 16 vCPUs (AMD EPYC), summing to 93 min.", "r²SCAN single point (192 atoms, 30 k-points, spin-polarised, cell with vacuum): 19 min on 32 vCPUs (Intel Xeon).", "r²SCAN single point with band energies, 6 runs (spin-polarised): from 27 s (64 atoms, 12 k-points, bands at 1 k-point) to 31 min (320 atoms, 9 k-points, bands at 14 k-points, cell with vacuum) on 16 vCPUs (AMD EPYC), summing to 93 min.", "HSE06 single point with band energies (64 atoms, 8 k-points, bands at 4 k-points, spin-polarised): 2.3 min on 32 vCPUs (AMD EPYC).", "HSE06 single point, 3 runs (128 atoms, spin-polarised, cell with vacuum): from 18 min (4 k-points) to 24 min (6 k-points) on 16 vCPUs (AMD EPYC), summing to 66 min.", "Together these used 106 vCPU-hours.", "These runs were for 5 cuts of its faces together."]}}